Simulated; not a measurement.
{"formula": "Cu2AgAu8", "space_group": "Cmmm", "property": "plasma frequency and Fermi velocity", "method": {"name": "r²SCAN", "program": "The DFT code and BoltzTraP2 26.3.1", "known_error": "In our tests on 28 metals, its plasma frequencies missed the measured ones by 13% in the median and were mostly too high, most of all in the magnets Fe and FeSn, at 1.7 and 2.6 times the measured."}, "notes": ["BoltzTraP2 interpolated the bands from 3312 irreducible k-points. The sums over the Fermi surface are at 300 K, without spin–orbit coupling. The plasma frequency is Drude's, unscreened. All electrons are taken to have one mean free path λ, which isn't calculated. Correlations that make electrons heavier are left out."], "values": {"plasma_frequency_eV": 6.58, "rms_fermi_velocity_1e5_m_per_s": 11.1, "resistivity_times_mean_free_path_1e-16_ohm_m2": 13.0, "lowest_plasma_frequency_eV": 6.4, "highest_plasma_frequency_eV": 6.67, "resistivity_times_mean_free_path_along_best_axis_1e-16_ohm_m2": 12.2, "resistivity_times_mean_free_path_along_worst_axis_1e-16_ohm_m2": 13.7}, "structure": {"cell": {"a": 8.264, "b": 10.964, "c": 4.149}, "sites": [["Cu", "4i", 0, 0.1115, 0], ["Ag", "2c", 0.5, 0, 0.5], ["Au", "4h", 0.1649, 0, 0.5], ["Au", "4j", 0, 0.2453, 0.5], ["Au", "8p", 0.1763, 0.3648, 0]], "relaxed_in": "r²SCAN", "starting_structure": "a calculated one from the Alexandria database"}, "ground_state": {"method": "r²SCAN", "program": "dft", "energy_above_hull_meV_per_atom": 65, "magnetic_order": "none"}, "notes_on_the_results": {"notes": ["The plasma frequency is 6.67 eV along c, 6.67 along a and 6.40 along b, with a root mean square of 6.58. On their own k-mesh, these sums have 0.23 states per eV and atom at the Fermi level.", "The resistivity times λ is 12.2 × 10⁻¹⁶ Ω m² along a, 13.2 along c and 13.7 along b, with a harmonic mean of 13.0."]}, "run_times": {"this_property": ["r²SCAN single point with band energies, 14 runs (11 atoms, 240 k-points): from 13 s (bands at 74 k-points) to 60 s (bands at 616 k-points) on 16 vCPUs, summing to 7.6 min.", "BoltzTraP2, band interpolation and Boltzmann transport, 4 runs (11 atoms, 5 bands): from 12 s (74 irreducible k-points) to 18 s (1,233 irreducible k-points) on 4 vCPUs (AMD EPYC), summing to 58 s.", "BoltzTraP2, band interpolation and Boltzmann transport (11 atoms, 5 bands, 3,312 irreducible k-points): 55 s on 32 vCPUs (AMD EPYC).", "Together these used 2.6 vCPU-hours."]}}